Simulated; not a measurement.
{"formula": "C9H6O8Pb2", "space_group": "P-1", "property": "Bader charges", "method": {"name": "r²SCAN+rVV10, with Bader's analysis of the density", "program": "our DFT code", "known_error": "In our tests on over 100 crystals, our DFT code's and VASP's mean charges of an element differed by 0.01 e in the median, and by about 0.3 e at most, in perchlorates, where our DFT code's match a calculation with all the electrons."}, "notes": ["Sites are numbered by element in the order of the structure's list, and are given only where an element's atoms differ by 0.05 e or more.", "A Bader charge is not an oxidation state: in a salt it's usually smaller, and in an alloy it also counts how the atoms share the space.", "Our own script averages the atoms' charges, and gives any maximum of the density on a bond between two like atoms of a non-metal or metalloid to those atoms.", "The values leave out spin–orbit coupling.", "The remaining notes are on the crystal's structure and ground state.", "The gap in r²SCAN+rVV10 is typically 20 to 30% too narrow, by our tests."], "values": {"mean_charges_e": {"Pb": 1.47, "H": 0.37, "C": 0.55, "O": -1.26}, "charges_of_unlike_sites_e": {"H1": 0.61, "H2": 0.64, "H3": 0.64, "H4": 0.12, "H5": 0.08, "H6": 0.12, "C1": 1.69, "C2": -0.01, "C3": -0.02, "C4": -0.02, "C5": -0.05, "C6": -0.01, "C7": 1.73, "C8": -0.05, "C9": 1.7}, "mean_basin_volumes_Å3": {"Pb": 23.4, "H": 3.7, "C": 8.1, "O": 15.4}}, "structure": {"cell": {"a": 7.555, "b": 7.591, "c": 10.618, "alpha": 67.4, "beta": 71.32, "gamma": 86.67}, "sites": [["Pb", "2i", 0.2193, 0.4741, 0.0587], ["Pb", "2i", 0.2623, 0.3565, 0.7261], ["H", "2i", -0.0053, 0.7852, 0.9868], ["H", "2i", 0.0342, 0.9742, 0.7825], ["H", "2i", 0.0785, 0.9089, 0.1292], ["H", "2i", 0.143, 0.6572, 0.4034], ["H", "2i", 0.2314, 0.0736, 0.5635], ["H", "2i", 0.4217, 0.8907, 0.8545], ["C", "2i", 0.037, 0.7369, 0.6423], ["C", "2i", 0.1762, 0.8503, 0.5003], ["C", "2i", 0.2184, 0.7846, 0.389], ["C", "2i", 0.2681, 0.0178, 0.4794], ["C", "2i", 0.3608, 0.8808, 0.2605], ["C", "2i", 0.4121, 0.1131, 0.3518], ["C", "2i", 0.4048, 0.8081, 0.1418], ["C", "2i", 0.4629, 0.0402, 0.2439], ["C", "2i", 0.4897, 0.7081, 0.6669], ["O", "2i", -0.0079, 0.5644, 0.6702], ["O", "2i", 0.0298, 0.1879, 0.2667], ["O", "2i", 0.0442, 0.0366, 0.8461], ["O", "2i", 0.0453, 0.3499, 0.952], ["O", "2i", 0.2742, 0.7919, 0.0967], ["O", "2i", 0.3374, 0.6423, 0.7724], ["O", "2i", 0.4296, 0.2355, 0.9053], ["O", "2i", 0.4425, 0.3703, 0.4207]], "relaxed_in": "r²SCAN+rVV10", "starting_structure": "a measured one from the Crystallography Open Database"}, "ground_state": {"method": "r²SCAN+rVV10", "program": "our DFT code", "energy_above_hull_meV_per_atom": 121, "magnetic_order": "none"}, "run_times": {"this_property": ["Our DFT code, r²SCAN+rVV10 single point with Bader charges (50 atoms, 84 k-points): 49 s on 16 vCPUs (AMD EPYC)."]}}